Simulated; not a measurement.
{"material": "amorphous N₅₃Si₄₂O₅ at 2.909 g/cm³", "nominal_atomic_percent": {"N": 53.0, "O": 5.0, "Si": 42.0}, "how_its_cells_were_made": "Learned potentials (NEPs) cooled 6 melts of about 100 atoms (starting temperature 4700 to 5700 K) at 33 to 40 K/ps, at the stated density. Of several coolings of each, the amorphous one of lowest energy was annealed by the learned potential PET-MAD. The amorphous ones were 1 from NEP89 and 5 from the NEP fitted to PBEsol. VASP, in r²SCAN+rVV10 without spin, then relaxed each glass's atoms at 0 K. Springs hindered gas molecules from forming while it was hot. The density is an input. So fast a quench leaves far more dangling bonds than a real film has, and the composition may really crystallise or unmix.", "cell": "Number 5 of 6. One cell's values scatter about the glass's.", "atoms_in_the_cell": {"N": 52, "O": 5, "Si": 41}, "structure": {"method": "A learned potential's quench, last relaxed in r²SCAN+rVV10 by our DFT code.", "cubic_cell_side_angstrom": 10.381, "positions_angstrom": {"N": [[10.31, 2.4, 2.74], [5.55, 9.26, 0.49], [2.53, 4.71, 9.58], [2.31, 6.81, 4.25], [1.22, 4.94, 6.08], [3.49, 3.27, 7.14], [9.17, 6.32, 5.59], [5.33, 4.52, 8.81], [0.33, 7.99, 2.81], [2.4, 6.14, 1.83], [2.41, 10.03, 4.3], [8.78, 9.02, 0.84], [9.78, 1.26, 10.33], [6.9, 4.79, 4.38], [1.11, 7.55, 7.03], [8.89, 7.42, 8.35], [4.25, 2.55, 9.91], [6.38, 7.37, 5.5], [7.8, 10.21, 9.23], [0.83, 10.32, 1.64], [4.07, 1.26, 2.2], [9.16, 3.39, 5.07], [1.46, 2.36, 5.36], [7.68, 1.03, 5.1], [10.26, 4.4, 0.41], [1.77, 2.51, 0.7], [0.39, 9.54, 9.04], [4.35, 9.25, 6.27], [5.92, 7.67, 8.27], [1.1, 2.76, 8.34], [7.33, 5.4, 7.24], [5.13, 6.73, 3.14], [2.02, 0.33, 7.15], [7.23, 2.62, 8.74], [0.11, 5.08, 3.38], [4.38, 1.4, 5.03], [3.77, 6.55, 6.62], [9.05, 9.12, 6.63], [5.59, 9.59, 3.82], [9.45, 1.15, 7.55], [7.3, 5.8, 9.99], [4.43, 6.6, 0.0], [5.74, 4.36, 1.5], [10.29, 0.52, 4.91], [6.57, 1.48, 0.53], [3.2, 8.72, 2.24], [4.24, 3.93, 3.57], [3.39, 8.81, 8.74], [6.44, 2.25, 3.33], [6.19, 3.08, 6.31], [8.22, 3.89, 1.65], [4.9, 1.0, 7.91]], "O": [[7.53, 0.06, 2.31], [1.67, 7.22, 9.84], [7.74, 7.9, 3.19], [3.23, 0.21, 0.24], [9.05, 6.45, 1.48]], "Si": [[3.67, 10.11, 7.63], [1.6, 9.29, 2.83], [1.69, 8.25, 8.57], [9.73, 7.5, 6.75], [4.17, 9.93, 1.44], [8.9, 9.16, 8.37], [8.49, 1.42, 8.99], [1.81, 3.4, 6.68], [5.73, 1.79, 9.37], [9.9, 3.97, 2.18], [3.45, 7.08, 2.89], [9.05, 7.93, 2.15], [0.49, 1.59, 1.35], [10.14, 9.91, 0.32], [7.36, 6.64, 8.46], [8.62, 5.21, 0.55], [3.31, 1.78, 0.71], [6.61, 3.95, 7.75], [10.32, 2.22, 4.47], [6.23, 7.93, 3.85], [5.65, 5.31, 10.35], [2.21, 6.48, 5.99], [6.86, 0.51, 3.69], [7.21, 10.08, 0.65], [6.8, 2.89, 1.64], [4.58, 2.29, 3.53], [3.77, 3.81, 8.78], [0.7, 1.02, 8.18], [7.34, 3.0, 4.9], [4.85, 8.12, 9.6], [4.16, 10.05, 4.77], [1.12, 6.42, 3.01], [7.4, 5.96, 5.58], [1.19, 3.65, 9.89], [1.57, 0.61, 5.46], [5.06, 7.64, 6.67], [2.73, 6.16, 0.14], [4.74, 2.18, 6.54], [10.1, 4.92, 5.1], [9.0, 0.33, 6.0], [5.52, 4.99, 3.26]]}}, "density": {"method": "It's an input.", "g_per_cm3": 2.91}, "pressure": {"method": "The static pressure at that density, in r²SCAN+rVV10 by our DFT code.", "known_error": "It was within 1.5 GPa of VASP's in 19 films. It depends on the quench, and isn't a prediction of a deposited film's stress.", "caution": "Some of these results are doubtful; see the notes after them.", "gpa": -10.5, "notes_on_the_results": {"caution": ["At this density the quenched network is strongly stretched, so the values below aren't those of a film that is free of stress."]}}, "thermal_conductivity": {"method": "Calculated by the harmonic theory of Allen and Feldman, in r²SCAN+rVV10 without spin, by our plane-wave PAW DFT code. That relaxed the cell's atoms again at its volume, to 0.003 eV/Å, and found its force constants by perturbation theory, at 500 eV and the k-point (¼, ¼, ¼). They were interpolated to 4×4×4 wavevectors. The long-ranged forces of the Born charges are left out in this cell, where the filled and empty levels at that k-point, which may be a defect's, lie within 0.5 eV, and the levels there are smeared by 0.05 eV. A mode's diffusivity sums its couplings to the others by the heat flux, and we gave that sum's delta function a Gaussian's standard deviation of 1.8 meV, which is four spacings of the lower half of the modes. The modes have Bose–Einstein statistics, and the structure is frozen at every temperature. Anharmonicity, the long free paths of sound waves, any electrons' heat and a film's interfaces are left out.", "known_error": "It failed its check, and can read far too low. For 17 films of silicon nitride, silicon and carbon at room temperature, it gave a median 0.7 of the measured value, and 0.4 to 1.0 for eight in ten. It told them apart no better than one constant does. Hydrogenated silicon came out at a third of the measured value, and a bulk diamond-like carbon at under a tenth. Three carbon films read 0.8 to 1.5 at room temperature, and 0.4 to 0.9 at 100 K.", "cautions": ["Some of these results are doubtful; see the notes after them."], "at_300_k_w_per_m_k": 1.38, "along_x_y_and_z_at_300_k_w_per_m_k": [1.4, 1.38, 1.37], "by_temperature_w_per_m_k": {"100 K": 0.503, "150 K": 0.825, "200 K": 1.07, "250 K": 1.25, "300 K": 1.38, "400 K": 1.55, "500 K": 1.65, "600 K": 1.71}, "notes_on_the_results": {"cautions": ["In this cell, halving or doubling the Gaussian changes the value at 100 K by 23%."]}}, "run_times": ["r²SCAN+rVV10 relaxation, perturbation theory and Allen–Feldman sums in our DFT code (98 atoms): 628 s on 16 vCPUs (AMD EPYC)."]}